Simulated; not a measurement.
{"formula": "LaIrO3", "space_group": "Pnma", "property": "spin–orbit splittings at the band edges", "method": {"name": "r²SCAN with spin–orbit coupling", "program": "dft", "known_error": "In our tests on 11 semiconductors with no atom heavier than tellurium, r²SCAN's split-off energies were typically 5% under the measured ones (in Carrier and Wei, arXiv:cond-mat/0403409), while its gaps are usually too narrow, and its spin splittings have had only one test against measurement (Sakano et al., arXiv:1205.3005)."}, "notes": ["The bands, and so the gap, were made self-consistent with spin–orbit coupling, with no atom moved.", "The crystal has an inversion, which with time reversal keeps every level twofold, so no band's spins are split.", "The remaining notes are on the crystal's structure and ground state.", "In our tests on compounds of Rh, Ir, Pd, Pt or Au with oxygen or a halogen, the gap in r²SCAN was typically 30 to 50% narrower than HSE06's, which may itself be too wide."], "values": {"r²SCAN_gap_without_the_coupling_eV": 1.1, "r²SCAN_gap_with_the_coupling_eV": 1.02, "valence_top_at": "Γ", "conduction_bottom_at": "Γ", "valence_spin_splitting_meV": 0, "valence_spin_splitting_coefficient_α_eV_Å": 0, "conduction_spin_splitting_meV": 0, "conduction_spin_splitting_coefficient_α_eV_Å": 0}, "structure": {"cell": {"a": 5.897, "b": 7.928, "c": 5.446}, "sites": [["La", "4c", 0.0715, 0.25, 0.4775], ["Ir", "4a", 0, 0, 0], ["O", "4c", 0.4703, 0.25, 0.6044], ["O", "8d", 0.1978, 0.5509, 0.6866]], "relaxed_in": "r²SCAN", "starting_structure": "a calculated one from the Alexandria database"}, "ground_state": {"method": "r²SCAN", "program": "dft", "energy_above_hull_meV_per_atom": 75, "magnetic_order": "none"}, "notes_on_the_results": {"notes": ["Without the coupling, the conduction edge at Γ has three levels within 210 meV. With it, the second pair of levels there lies 86 meV higher than the first, and the third 256 meV higher. The closest fit to one threefold level has a split-off energy of 107 meV. That doesn't count as a value, since they may be unrelated f levels of La.", "Without the coupling, the valence edge isn't a threefold level that lies clear of the other bands, so it gets no split-off energy."]}, "run_times": {"this_property": ["r²SCAN+SOC single point with band energies (20 atoms, 36 k-points, with a search for the band edges over many further k-points): 20 s on 16 vCPUs (AMD EPYC)."]}}